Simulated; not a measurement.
{"formula": "Ag3NbS4", "space_group": "P-43m", "property": "point defect", "of": {"defect": "S vacancy"}, "method": {"name": "r²SCAN+rVV10 supercell at one k-point, searched from several starting structures in PBEsol, corrected for its size, and set against HSE06's band edges", "program": "VASP 6.6.1, with our DFT code for the band edges and the permittivity, our DFT code for the search for higher spins, and pydefect 0.10.1 for the correction", "known_error": "Seven anion vacancies' levels were 0.6 eV from measured ones on average; formation energies were 0.5 eV off for Schottky and Frenkel pairs, nearly all in halides, and a like calculation of neutral oxygen vacancies was 0.8 eV off."}, "notes": ["Charges from +2 to −2 were calculated, in a supercell of 48 atoms whose images lie 10.4 Å apart. There, at one mean-value k-point, away from Γ, VASP relaxed eleven defect structures with PBEsol, and then, with r²SCAN+rVV10, the best at each charge that the defect held. A relaxation stops, often at its first step in the second functional, once it is predicted to gain under 4 meV more in the first or 8 meV in the second, and that gain is counted. One that runs out of steps may have up to 50 meV left. The size correction (after Kumagai and Oba) uses a static permittivity of 5.2.", "The remaining notes are on the crystal's structure and ground state.", "r²SCAN+rVV10 puts Cu's and Ag's filled d levels too high, so such a compound's gap is typically 0.6 to 1.1 eV too narrow, and can close."], "caution": "Some of these results are doubtful; see the notes after them.", "structure": {"cell": {"a": 5.988}, "sites": [["Ag", "3c", 0, 0.5, 0.5], ["Nb", "1b", 0.5, 0.5, 0.5], ["S", "4e", 0.2741, 0.2741, 0.2741]], "relaxed_in": "r²SCAN+rVV10", "starting_structure": "a calculated one, made by putting other elements into a structure from the Materials Project or the Crystallography Open Database and relaxing it with the learned potential PET-OMat"}, "values": {"host_band_gap_eV": 2.56, "stable_charges": [0, -1], "further_charges_may_be_stable": true, "transition_levels": [{"charges": "0/-1", "above_valence_band_eV": 2.31, "below_conduction_band_eV": 0.25}], "formation_energy_with_fermi_level_at_valence_band_top_eV": {"+1": 2.36, "0": 2.2, "-1": 4.51, "-2": 7.51}, "formation_energy_with_fermi_level_in_mid_gap_eV": 2.2, "growth_for_these_energies": {"favours_the_defect": "most", "chemical_potentials_from_elements_at_0_K_eV": {"S": -0.26}, "in_equilibrium_with": ["the phases into which the crystal would decompose, in its place", "solid AgNbS₃ (structure by analogy)", "solid AgNbS₂ from OQMD"]}, "opposite_growth": {"chemical_potentials_from_elements_at_0_K_eV": {"S": -0.08}, "in_equilibrium_with": ["the phases into which the crystal would decompose, in its place", "solid Ag₂S from the Materials Project", "solid AgS₂ (structure by analogy)"], "adds_to_formation_energy_eV": 0.19}, "unpaired_electrons": {"0": 0, "-1": 1}, "capture_of_a_carrier": {"charge_before": -1, "captures": "hole", "zero_phonon_line_eV": 2.31, "relaxation_energy_eV": 0.18, "mean_phonon_energy_meV": 31, "huang_rhys_factor": null, "classical_barrier_to_nonradiative_capture_eV": null, "emission_peak_if_radiative_eV": 2.13, "emission_width_at_300_K_eV": 0.24}}, "ground_state": {"method": "r²SCAN+rVV10", "program": "our DFT code", "energy_above_hull_meV_per_atom": 41, "magnetic_order": "none"}, "notes_on_the_results": {"notes": ["Aligned by the mean electrostatic potential, HSE06's valence-band top lies 0.41 eV below r²SCAN+rVV10's, and its conduction-band bottom 0.31 eV above r²SCAN+rVV10's, whose gap is 1.84 eV with the supercell's settings. Unless it is said below, a deep level stays put while those edges move, so its depth changes by that edge's shift.", "It isn't known whether the defect can turn positive.", "At a charge of 0, its nearest Nb (at first 2.34 Å away) moves about 0.2 Å outwards, and its 3 nearest Ag (at first 2.52 Å away) move about 0.75 Å inwards. At a charge of −1, with one unpaired electron and 46% of the atoms' spin on one Nb, its nearest Nb (at first 2.34 Å away) moves about 0.1 Å outwards, and its 3 nearest Ag (at first 2.52 Å away) move by 0.7 to 0.9 Å inwards.", "These energies put the crystal 41 meV per atom above its competing phases of other formulas, so it is taken as level with them, which narrows the chemical potentials' range or fixes them.", "Where a closed shell's last filled and first empty orbitals lay close in energy and were at least partly localised, our DFT code relaxed it in r²SCAN+rVV10 both without spin and as a triplet. For the charge of −2, where they lay 0.14 eV apart, the triplet puts an electron into the conduction band, and so isn't counted as a state of the defect; its total energy is 0.06 eV lower than the closed shell's. With the true, wider gap the defect might hold such a triplet, so the spin at −2 is unsure in r²SCAN+rVV10. No state with opposed spins and no net moment was sought.", "At a charge of −1 the defect can capture a hole from the valence-band top, which frees 2.31 eV. The atoms then move, by 4.1 amu^½ Å in mass-weighted distance, and give 0.18 eV to phonons, so the emission peaks at 2.13 eV. Of that relaxation, 0.02 eV is the correction for the cell's size, mostly for the ions' polarisation beyond it. The motion and its forces are only those within the cell. By the forces that set off that motion, the phonons' mean energy is 31 meV. That makes the band 0.17 eV wide at half its height in the cold, and 0.24 eV at 300 K. The classical barrier to capture and the Huang–Rhys factor are too sensitive to the small forces that were left on the initial structure to be given. Any error in HSE06's gap passes into these energies. Stiff modes rule the phonons' mean energy, and far softer ones the atoms' motion, so a Huang–Rhys factor made from that energy couldn't be trusted. In our tests in GaN, this method's emission peaks were 0.15 to 0.9 eV too low.", "This method gives each carrier all of its band edge's move from r²SCAN to HSE06, or none of it, though a carrier may really take a part. Carriers in a wide orbital are given all of it, which raises the calculated state by 0.8 eV at a charge of +2, and may be too much. So the energy at a charge of +2 turns on that, and isn't settled.", "These numbers aren't settled, and are only for information. With the Fermi level at the valence-band top, the formation energy came out at 3.73 eV at a charge of +2.", "At a charge of −2, where it isn't stable, the last carriers may be the band's own, which only so small a cell holds near the defect. The level (0/−1) lies inside r²SCAN's own conduction band, and would leave the gap if it moved with that edge to HSE06's. HSE06 often makes so wide a gap too narrow, by a few tenths of an eV or, in the widest, by over 2 eV, so levels may lie further from one edge or both than is given, and one just inside the true gap may be missed. The edges' error also passes into the formation energies of charged states, and of those with a shallow or localised carrier."]}, "run_times": {"this_property": ["Our DFT code, r²SCAN single point, 2 runs (8 atoms): 8 s (54 k-points) and 12 s (256 k-points) on 4 vCPUs (AMD EPYC).", "Our DFT code, r²SCAN single point with band energies, 2 runs (8 atoms, 54 k-points): 11 s (bands at 19 k-points) and 13 s (bands at 13 k-points) on 4 vCPUs (AMD EPYC).", "Our DFT code, HSE06 single point with band energies (8 atoms, 54 k-points, bands at 2 k-points): 43 s on 16 vCPUs (AMD EPYC).", "Our DFT code, r²SCAN single point with band energies (8 atoms, 5×5×5 k-mesh, bands at 4 k-points): 6 s on 4 vCPUs (Intel Xeon).", "Our DFT code, r²SCAN DFPT Γ-point phonons, permittivity and Born charges with their ground state (8 atoms, 5×5×5 k-mesh, further k-points of its own for the field's response): 26 s on 16 vCPUs (AMD EPYC).", "pydefect, finite-size charge corrections, 15 runs: 2 to 3 s each on 4 vCPUs (AMD EPYC), summing to 36 s.", "Our DFT code, r²SCAN+rVV10 relaxation of a supercell's atoms, to compare its spins, 2 runs (47 atoms, 1 k-point): 84 s (5 steps) and 8.3 min (spin-polarised, 6 steps) on 4 vCPUs (Intel Xeon).", "Its runs, timed or not, include those on the perfect crystal, and any on an element, but not those behind its hull of competing phases."]}}